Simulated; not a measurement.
{"formula": "SrCN2", "space_group": "R-3m", "property": "point defect", "of": {"defect": "O on N's site"}, "method": {"name": "HSE06 supercell at one k-point, with the atoms held where r²SCAN left them after a search in PBEsol, and corrected for its size", "program": "VASP 6.6.1, with our DFT code for the band gap and the permittivities, and pydefect 0.10.1 for the correction", "known_error": "Twenty donors' levels were 0.13 eV from measured ones on average, but the eight deeper than 0.1 eV were 0.3 off and the worst 1.2."}, "notes": ["Charges from +1 to −1 were calculated, in a supercell of 48 atoms whose images lie 9.7 Å apart. There, at one mean-value k-point, away from Γ, VASP relaxed eight defect structures with PBEsol, and then, with r²SCAN, the best at each charge that the defect held. A relaxation stops, often at its first step in the second functional, once it is predicted to gain under 4 meV more in the first or 8 meV in the second, and that gain is counted. One that runs out of steps may have up to 50 meV left. The size correction (after Kumagai and Oba) uses a static permittivity of 6.2 to 9.5 by axis.", "Only the nearest neighbours are listed, so longer bonds may be left out.", "The remaining notes are on the crystal's structure and ground state.", "The gap in r²SCAN is typically 20 to 30% too narrow, by our tests."], "caution": "Some of these results are doubtful; see the notes after them.", "values": {"host_band_gap_eV": 4.38, "stable_charges": [1, 0, -1], "transition_levels": [{"charges": "+1/0", "above_valence_band_eV": 3.19, "below_conduction_band_eV": 1.19}, {"charges": "0/-1", "above_valence_band_eV": 3.3, "below_conduction_band_eV": 1.08}]}, "structure": {"cell": {"a": 3.973, "c": 15.095}, "sites": [["Sr", "3a", 0, 0, 0], ["C", "3b", 0, 0, 0.5], ["N", "6c", 0, 0, 0.4185]], "relaxed_in": "r²SCAN", "starting_structure": "a measured one from the Crystallography Open Database"}, "ground_state": {"method": "r²SCAN", "program": "our DFT code", "energy_above_hull_meV_per_atom": 0, "magnetic_order": "none"}, "notes_on_the_results": {"notes": ["VASP then ran HSE06 on three of the defect's structures and on the perfect cell, with the atoms held. Those are the states that were stable in r²SCAN or might become so, and the hybrid hasn't tested any other charge. The valence-band top is the perfect cell's highest level, moved by r²SCAN's step from its k-point to the true top, and the gap of 4.4 eV is HSE06's by our DFT code.", "As the Fermi level rises through the gap, the defect's charge goes from +1 to 0, then −1. (+1/0) lies 3.19 eV above the valence-band top and 1.19 eV below the conduction-band bottom. (0/−1) lies 3.30 eV above the valence-band top and 1.08 eV below the conduction-band bottom.", "Counting from the valence-band top, the study from r²SCAN's energies, in the same gap, has (+1/0) at 2.99 eV; (0/−1) at 3.15 eV.", "At a charge of +1, it has 1 C at 1.22 Å, where N had 1 C at 1.23 Å. At a charge of 0, with one unpaired electron and 92% of the atoms' spin on one C, one N and one O, it has 1 C at 1.32 Å, where N had 1 C at 1.23 Å. At a charge of −1, it has 1 C at 1.42 Å, where N had 1 C at 1.23 Å.", "The charge 0 is stable by only 0.05 eV, which is within this method's error, so it may not be stable at all. HSE06 often makes so wide a gap too narrow, by a few tenths of an eV or, in the widest, by over 2 eV, so levels may lie further from one edge or both than is given, and one just inside the true gap may be missed.", "Another form of this crystal is 1 meV per atom lower, so this one may be unstable to a distortion that this supercell can't hold."]}, "run_times": {"this_property": ["Our DFT code, r²SCAN single point (4 atoms, 196 k-points): 4 s on 4 vCPUs (AMD EPYC).", "Our DFT code, HSE06 single point with band energies (4 atoms, 108 k-points, bands at 2 k-points): 7 s on 16 vCPUs (AMD EPYC).", "Our DFT code, r²SCAN single point with band energies (4 atoms, 320 k-points, bands at 4 k-points): 6 s on 4 vCPUs (AMD EPYC).", "Our DFT code, r²SCAN DFPT Γ-point phonons, permittivity and Born charges with their ground state (4 atoms, 196 k-points, further k-points of its own for the field's response): 16 s on 4 vCPUs (AMD EPYC).", "pydefect, finite-size charge corrections, 9 runs: 2 to 4 s each on 4 vCPUs (AMD EPYC), summing to 29 s.", "Its runs, timed or not, include those on the perfect crystal, and the semilocal search for the defect's structures."]}}